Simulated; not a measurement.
{"material": "amorphous SiO₂/largely crystalline HfO₂ with an oxide layer of 75% Ga and 25% Sn", "family": "dipole layers between amorphous silica and largely crystalline hafnia", "design": {"dopant": "Ga", "codopant": "Sn", "share": 25}, "added_cations_1e14_per_cm2": {"Ga": 5.44, "Sn": 1.81}, "method": "Learned potentials made this structure. NEP89 quenched the two films, and PET-MAD relaxed them, and then, with every mass set to 25 u, melted the middle of the stack at 5000 K, held it at 3200 K for 4.5 ps, cooled it to 1400 K in 9 ps and then to 100 K, and relaxed it. r²SCAN at 500 eV (PAW, Γ point, dipole correction) then relaxed it for up to 12 steps, towards 0.12 eV/Å. Atoms tagged 0 stayed where the potentials put them, and those tagged 2 moved as one body. The undoped stacks' and crystalline oxides' values were calculated beforehand in the DFT code, with the same PAW files. A threshold shift is the vacuum step of a blank, which is the same stack with a layer of HfO₂, less this stack's.", "check_against_measurements": "This method missed its check: for six elements, differences between mean shifts were 0.32 V off, where 0.25 was allowed and predicting no change gives 0.44. That supports a large change's direction, and not its size. The other quantities are unchecked. No measured shift was compared for Ga. No measured shift was compared for Sn.", "limits": "There is no silicon channel, gate metal or fixed charge, and the layer was put at the interface by hand. The potentials have no explicit long-range electrostatics. PET-MAD's energies favour large dipoles more than r²SCAN's do, so it probably exaggerates differences between layers. The slab's free faces can set its gap. The melt's height is fixed by an assumed volume for each oxide, which the added thickness mostly repeats.", "note": "This is one small glass. Its step scatters from glass to glass by 0.6 to 1.2 V, depending on the layer, so only the mean of many is a prediction. A state's shares are as the DFT code divides it among the atoms, and another division would give other shares.", "zero_of_the_shifts": "The blank only adds HfO₂ to HfO₂, which should shift nothing, yet its vacuum step lies 0.26 ± 0.05 V from that of the stack with no layer, for an unknown cause. So the zero of these shifts is unsure by about that much, and those from the blank were mostly more negative than the measured ones.", "threshold_shift_of_all_cells_V": {"mean": 0.078, "standard_error": 0.067, "cells": 119, "mean_from_the_stack_with_no_layer": 0.344}, "r2SCAN": {"vacuum_step_hafnia_less_silica_eV": -1.289, "slab_gap_eV": 3.533, "highest_filled_state_shares": {"O": 0.95, "Si": 0.0, "Hf": 0.01, "Sn": 0.0, "Ga": 0.04}, "lowest_empty_state_shares": {"O": 0.56, "Si": 0.02, "Hf": 0.14, "Sn": 0.21, "Ga": 0.07}, "threshold_shift_V": 0.373, "largest_force_left_eV_per_angstrom": 0.105, "dopants": {"Ga": {"effective_coordination_number": 4.15, "oxygen_bond_angstrom": 1.873, "share_of_its_oxygens_on_Si": 0.45, "share_of_its_oxygens_on_Hf": 0.5}, "Sn": {"effective_coordination_number": 5.22, "oxygen_bond_angstrom": 2.051, "share_of_its_oxygens_on_Si": 0.18, "share_of_its_oxygens_on_Hf": 0.64}}, "Si_O_Si_bridges": 41, "oxygens_on_one_Si": 14, "O_O_bonds": 0}, "structure_from_the_learned_potentials": {"cell_angstrom": [10.5, 10.5, 29.0], "elements": "O O O O O O O O O O Si O O Si O Si O Si Si Si O O Si O Si Si O O O O O O O O O Si Si Si Si O O O O Si Si Si Si O O O O O O Si O Si Si Si O Si Si O O O Si O O O O O O O O O Hf O O Hf O O O O Hf Hf O Hf Hf O O O O O O O Hf Hf Hf O O O Hf O O O O Hf O O O O O Hf Hf O O O O Hf O O O Hf Hf O O Hf Hf O O O Hf O Hf O O Hf Hf O Hf O Hf O O O Sn O Ga Ga O O Sn O O O O O Ga Ga O O Ga O Ga O O", "tags": "111111010110011001101100110001111110100000001100101011010100010101000000212212122222111121121111122112211112221212222211212122112222211111212211111111111111111111111", "positions_angstrom": [[1.913, 5.44, 11.609], [1.919, 9.09, 14.201], [8.501, 8.427, 18.648], [1.241, 0.546, 10.207], [8.766, 1.941, 15.521], [0.417, 4.504, 13.553], [4.453, 9.65, 6.909], [9.296, 6.533, 14.739], [8.537, 1.467, 6.46], [8.356, 7.139, 10.578], [3.354, 6.049, 12.012], [7.376, 3.233, 5.147], [0.946, 4.693, 7.149], [3.595, 5.284, 14.769], [5.516, 0.372, 10.814], [6.876, 3.673, 9.071], [5.668, 2.308, 6.672], [4.329, 0.927, 11.795], [1.742, 2.076, 10.439], [7.638, 4.477, 6.188], [7.542, 4.67, 10.13], [6.99, 2.107, 9.524], [7.037, 1.801, 5.932], [3.736, 7.984, 8.968], [3.903, 0.328, 16.932], [10.378, 10.291, 9.716], [4.227, 7.091, 6.561], [0.634, 2.072, 6.741], [2.06, 8.692, 7.042], [7.59, 8.945, 12.398], [3.231, 7.604, 12.414], [4.201, 5.934, 10.635], [8.023, 1.129, 12.427], [0.884, 2.948, 11.512], [9.858, 5.094, 11.221], [10.15, 5.696, 7.173], [7.195, 7.568, 11.646], [1.544, 3.213, 7.478], [5.978, 0.838, 9.32], [6.539, 0.26, 5.556], [0.088, 8.867, 8.875], [5.784, 6.479, 8.538], [7.687, 3.846, 7.686], [4.573, 2.698, 7.798], [3.314, 8.879, 13.427], [4.883, 7.092, 9.746], [0.469, 8.68, 7.293], [9.09, 5.178, 6.048], [5.856, 7.892, 10.767], [5.279, 3.87, 8.713], [3.597, 10.188, 12.488], [10.352, 9.984, 6.517], [3.246, 1.913, 11.07], [8.679, 10.15, 12.452], [9.738, 0.863, 8.647], [0.666, 4.498, 11.947], [5.798, 6.813, 6.93], [8.837, 5.672, 10.121], [4.536, 1.378, 8.754], [9.944, 0.983, 7.047], [3.575, 8.362, 7.379], [5.834, 2.887, 15.265], [6.461, 5.6, 6.102], [8.372, 3.612, 13.544], [6.073, 9.755, 6.772], [5.018, 1.838, 13.041], [9.519, 5.755, 8.666], [6.605, 8.215, 6.62], [3.15, 3.108, 7.138], [6.627, 10.364, 8.188], [1.504, 2.949, 9.066], [10.481, 7.232, 6.776], [4.563, 1.277, 22.035], [5.412, 10.168, 16.966], [1.061, 7.998, 23.425], [1.058, 9.252, 21.842], [2.31, 6.247, 14.698], [6.309, 5.414, 22.324], [9.338, 3.031, 19.526], [1.063, 6.527, 22.037], [6.309, 4.039, 23.795], [8.057, 9.254, 21.842], [9.81, 5.416, 22.325], [4.562, 2.747, 23.426], [7.408, 5.286, 15.606], [0.568, 5.762, 15.423], [10.07, 9.665, 18.366], [6.083, 0.373, 19.865], [8.06, 6.53, 22.035], [2.942, 9.709, 17.593], [3.55, 0.777, 15.437], [1.063, 4.001, 21.845], [1.725, 5.41, 17.156], [10.383, 10.081, 16.357], [2.49, 3.712, 17.911], [0.523, 6.219, 18.71], [0.689, 2.441, 20.019], [2.812, 1.599, 23.852], [2.81, 4.04, 23.803], [8.295, 0.338, 17.691], [6.807, 9.588, 18.439], [9.806, 1.601, 23.852], [2.812, 6.851, 23.853], [5.135, 8.272, 18.935], [4.772, 5.735, 15.744], [5.993, 4.398, 16.679], [4.441, 4.473, 18.177], [6.31, 9.291, 23.8], [8.061, 1.282, 22.026], [4.56, 6.529, 22.033], [3.101, 0.105, 20.184], [9.808, 0.164, 22.326], [4.372, 1.574, 19.847], [6.309, 6.848, 23.852], [9.81, 6.85, 23.851], [4.566, 9.254, 21.84], [4.557, 4.002, 21.844], [2.81, 0.165, 22.325], [9.658, 5.776, 20.204], [6.767, 6.029, 17.951], [1.059, 1.277, 22.042], [3.008, 8.743, 19.325], [4.562, 7.998, 23.424], [10.367, 0.472, 19.853], [2.811, 9.292, 23.794], [8.06, 2.748, 23.421], [8.323, 6.799, 16.681], [7.366, 3.395, 17.903], [8.06, 4.006, 21.839], [6.315, 1.598, 23.849], [8.059, 7.999, 23.426], [9.809, 4.042, 23.796], [6.313, 0.162, 22.324], [2.766, 2.71, 19.878], [1.276, 4.454, 19.331], [9.337, 2.941, 17.345], [8.094, 4.669, 19.525], [10.353, 3.904, 15.89], [1.06, 2.75, 23.429], [7.29, 8.508, 16.299], [2.811, 5.412, 22.329], [9.805, 9.292, 23.797], [1.029, 8.283, 19.035], [3.997, 1.702, 17.843], [5.009, 6.251, 19.1], [9.29, 5.098, 17.85], [8.059, 5.434, 13.843], [4.113, 2.308, 14.647], [7.021, 6.372, 12.718], [4.039, 5.133, 13.194], [7.125, 2.037, 13.93], [10.333, 7.144, 16.932], [6.28, 5.288, 20.271], [0.878, 1.598, 14.168], [9.552, 10.007, 11.074], [3.17, 3.737, 15.344], [8.632, 0.042, 15.742], [5.919, 9.286, 15.309], [9.479, 9.968, 13.892], [0.834, 2.342, 17.934], [10.128, 2.889, 14.296], [6.98, 0.189, 14.807], [0.726, 10.357, 14.593], [3.105, 6.701, 19.607], [4.582, 8.604, 14.409]]}, "structure_after_r2SCAN": {"cell_angstrom": [10.5, 10.5, 29.0], "elements": "O O O O O O O O O O Si O O Si O Si O Si Si Si O O Si O Si Si O O O O O O O O O Si Si Si Si O O O O Si Si Si Si O O O O O O Si O Si Si Si O Si Si O O O Si O O O O O O O O O Hf O O Hf O O O O Hf Hf O Hf Hf O O O O O O O Hf Hf Hf O O O Hf O O O O Hf O O O O O Hf Hf O O O O Hf O O O Hf Hf O O Hf Hf O O O Hf O Hf O O Hf Hf O Hf O Hf O O O Sn O Ga Ga O O Sn O O O O O Ga Ga O O Ga O Ga O O", "tags": "111111010110011001101100110001111110100000001100101011010100010101000000212212122222111121121111122112211112221212222211212122112222211111212211111111111111111111111", "positions_angstrom": [[1.876, 5.284, 11.473], [1.734, 9.016, 13.995], [8.229, 8.259, 18.469], [1.221, 0.502, 10.193], [8.582, 1.83, 15.358], [0.33, 4.42, 13.458], [4.453, 9.65, 6.909], [9.105, 6.411, 14.602], [8.537, 1.467, 6.46], [8.293, 7.149, 10.527], [3.272, 5.974, 11.89], [7.376, 3.233, 5.147], [0.946, 4.693, 7.149], [3.434, 5.238, 14.66], [5.475, 0.313, 10.772], [6.876, 3.673, 9.071], [5.668, 2.308, 6.672], [4.242, 0.853, 11.695], [1.683, 2.04, 10.41], [7.638, 4.477, 6.188], [7.517, 4.676, 10.128], [6.983, 2.107, 9.534], [7.037, 1.801, 5.932], [3.736, 7.984, 8.968], [3.688, 0.187, 16.687], [10.351, 10.272, 9.704], [4.227, 7.091, 6.561], [0.634, 2.072, 6.741], [2.06, 8.692, 7.042], [7.505, 8.878, 12.362], [3.052, 7.534, 12.224], [4.172, 5.86, 10.553], [7.904, 1.055, 12.318], [0.746, 2.865, 11.451], [9.803, 5.114, 11.201], [10.15, 5.696, 7.173], [7.11, 7.524, 11.589], [1.544, 3.213, 7.478], [5.978, 0.838, 9.32], [6.539, 0.26, 5.556], [0.088, 8.867, 8.875], [5.784, 6.479, 8.538], [7.687, 3.846, 7.686], [4.573, 2.698, 7.798], [3.136, 8.804, 13.242], [4.846, 7.06, 9.722], [0.469, 8.68, 7.293], [9.09, 5.178, 6.048], [5.771, 7.885, 10.749], [5.279, 3.87, 8.713], [3.453, 10.118, 12.32], [10.352, 9.984, 6.517], [3.189, 1.908, 11.026], [8.577, 10.09, 12.368], [9.738, 0.863, 8.647], [0.591, 4.427, 11.864], [5.798, 6.813, 6.93], [8.797, 5.686, 10.094], [4.536, 1.378, 8.754], [9.944, 0.983, 7.047], [3.575, 8.362, 7.379], [5.656, 2.757, 15.131], [6.461, 5.6, 6.102], [8.232, 3.508, 13.394], [6.073, 9.755, 6.772], [4.926, 1.746, 12.935], [9.519, 5.755, 8.666], [6.605, 8.215, 6.62], [3.15, 3.108, 7.138], [6.627, 10.364, 8.188], [1.504, 2.949, 9.066], [10.481, 7.232, 6.776], [4.242, 1.06, 21.785], [5.197, 10.039, 16.736], [0.74, 7.781, 23.174], [0.737, 9.035, 21.591], [2.148, 6.193, 14.563], [5.989, 5.196, 22.074], [9.092, 2.904, 19.319], [0.742, 6.309, 21.786], [5.988, 3.822, 23.544], [7.736, 9.037, 21.591], [9.489, 5.198, 22.074], [4.242, 2.529, 23.176], [7.187, 5.133, 15.43], [0.405, 5.683, 15.284], [9.808, 9.491, 18.19], [5.787, 0.19, 19.647], [7.739, 6.312, 21.784], [2.725, 9.552, 17.314], [3.338, 0.676, 15.204], [0.743, 3.783, 21.594], [1.516, 5.281, 16.994], [10.225, 9.985, 16.231], [2.213, 3.533, 17.708], [0.315, 6.077, 18.559], [0.408, 2.261, 19.824], [2.491, 1.382, 23.602], [2.489, 3.822, 23.552], [8.044, 0.159, 17.488], [6.557, 9.424, 18.222], [9.485, 1.383, 23.601], [2.491, 6.633, 23.602], [4.876, 8.086, 18.682], [4.557, 5.686, 15.7], [5.769, 4.255, 16.517], [4.186, 4.255, 18.002], [5.989, 9.073, 23.55], [7.74, 1.065, 21.776], [4.24, 6.311, 21.783], [2.82, -0.073, 19.924], [9.487, -0.053, 22.075], [4.102, 1.428, 19.637], [5.988, 6.63, 23.601], [9.489, 6.633, 23.6], [4.246, 9.036, 21.589], [4.237, 3.784, 21.593], [2.489, -0.053, 22.074], [9.383, 5.627, 19.986], [6.544, 5.865, 17.782], [0.739, 1.06, 21.791], [2.772, 8.604, 19.044], [4.241, 7.781, 23.174], [10.029, 0.296, 19.672], [2.49, 9.074, 23.543], [7.74, 2.531, 23.17], [8.112, 6.651, 16.514], [7.127, 3.248, 17.723], [7.74, 3.789, 21.588], [5.994, 1.38, 23.599], [7.739, 7.781, 23.175], [9.488, 3.824, 23.546], [5.992, -0.056, 22.074], [2.47, 2.504, 19.663], [1.03, 4.281, 19.13], [9.123, 2.848, 17.161], [7.815, 4.526, 19.311], [10.185, 3.804, 15.737], [0.74, 2.532, 23.178], [7.073, 8.343, 16.103], [2.49, 5.194, 22.079], [9.484, 9.074, 23.546], [0.797, 8.16, 18.842], [3.739, 1.536, 17.631], [4.717, 6.071, 18.843], [9.051, 4.965, 17.655], [7.897, 5.312, 13.702], [3.938, 2.224, 14.484], [6.886, 6.295, 12.602], [3.954, 5.113, 13.109], [6.981, 1.93, 13.817], [10.117, 7.021, 16.794], [5.959, 5.087, 20.034], [0.743, 1.53, 14.065], [9.487, 9.966, 11.025], [3.018, 3.666, 15.18], [8.465, -0.079, 15.583], [5.759, 9.156, 15.092], [9.362, 9.908, 13.803], [0.567, 2.162, 17.741], [9.986, 2.808, 14.15], [6.815, 0.075, 14.647], [0.602, 10.293, 14.511], [2.818, 6.537, 19.34], [4.391, 8.502, 14.223]]}, "run_times": ["melt and quench of 2 cells with the learned potential PET-MAD, 64 runs (165 atoms): 4,170 to 7,216 s each on 4 vCPUs (AMD EPYC).", "r²SCAN relaxation, 128 runs (165 atoms): 129 to 1,462 s each on 16 vCPUs (AMD EPYC, Intel Xeon).", "HSE06 single point, 4 runs (165 atoms): 573 to 1,313 s each on 16 vCPUs (AMD EPYC, Intel Xeon)."]}